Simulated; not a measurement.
{"formula": "Ba2AuS", "space_group": "Pmmn", "property": "orbital make-up of the electronic states", "method": {"name": "r²SCAN+rVV10, with Löwdin's projections of the states", "program": "our DFT code", "known_error": "In our tests on 61 crystals, our DFT code and VASP agreed within 0.05 eV on a centre and 1 point on a share nine times in ten, but another choice of orbitals often changes a share by 10 to 60% of itself, and typically moves a centre by 0.1 eV, or by 0.3 for an early metal's d and 0.7 for a metal's p."}, "notes": ["Our DFT code projects the states on free atoms' orbitals, made orthogonal by Löwdin's method, and our own script averages over energy, so counts and shares are approximate.", "A shell's centre is the mean energy of the middle 80% of its filled states, over all its element's atoms, and its marks are the means around their 10% and 90% points. Its count includes its share of the bonds, so a formally empty shell has one too.", "Energies are from the Fermi level, and states are counted down to −12 eV, or −17 for Ba 5p and S 3p. A shell may have gaps between its marks, so its centre is a mean and needn't be a level. Weight in a distant band can pull a mark far out, and the centre too.", "Densities of states are of both spins, and are converged to about 5%, except beside narrow peaks and in dips. Those at the Fermi level are averaged over about 0.1 eV, so beside a steep edge they take in its tail.", "The rest of the states lies in shells that aren't named, such as most elements' outer s, or in no orbital, as between the atoms. Most metals' empty p shells aren't projected on, so their neighbours' counts and shares take in part of that weight.", "The empty d shell of Ba is projected on for the shares, and not for the counts.", "The d shell of Ba is wide enough to take in part of the neighbours' states, so its weight at the Fermi level can be too high.", "These states are calculated without spin–orbit coupling, which would split Au 5d and Ba 5p."], "values": {"filled_shells": {"Ba 5p": {"electrons_per_atom": 6.0, "centre_eV": -14.24, "lower_mark_eV": -14.7, "upper_mark_eV": -13.6}, "Au 5d": {"electrons_per_atom": 9.9, "centre_eV": -4.83, "lower_mark_eV": -5.0, "upper_mark_eV": -4.7}, "S 3p": {"electrons_per_atom": 5.5, "centre_eV": -3.41, "lower_mark_eV": -4.1, "upper_mark_eV": -3.1}}, "states_at_the_fermi_level_per_eV_per_atom": 0.51, "mean_states_per_eV_per_atom_in_ranges_from_the_fermi_level": {"−1.5 to 0 eV": 0.17, "−0.3 to 0 eV": 0.53, "0 to 0.3 eV": 0.53, "0 to 1.5 eV": 0.77}, "shares_at_the_fermi_level_percent": {"Ba 5d": 62, "S 3p": 4, "Au 5d": 1, "the rest": 33}, "states_at_the_fermi_level_per_eV_per_atom_of_its_element": {"Ba 5d": 0.64, "Au 5d": 0.023, "S 3p": 0.083}}, "structure": {"origin_choice": 2, "cell": {"a": 4.505, "b": 6.496, "c": 9.368}, "sites": [["Ba", "2a", 0.25, 0.25, 0.1217], ["Ba", "2a", 0.25, 0.25, 0.6448], ["Au", "2b", 0.25, 0.75, 0.6168], ["S", "2b", 0.25, 0.75, 0.1126]], "relaxed_in": "r²SCAN+rVV10", "starting_structure": "a calculated one from the Open Quantum Materials Database"}, "ground_state": {"method": "r²SCAN+rVV10", "program": "our DFT code", "energy_above_hull_meV_per_atom": 101, "magnetic_order": "none"}, "notes_on_the_results": {"notes": ["Within 1.5 eV of the Fermi level the density of states, per eV and atom and averaged over about 0.1 eV, is highest (1.11) at +0.50 eV. It stays above half of that from +0.28 to +1.43 eV. Unaveraged, it is under 0.002, as in a gap or a very light band, from about −2.87 to −0.67 eV."]}, "run_times": {"this_property": ["Our DFT code, r²SCAN+rVV10 single point with density of states, 2 runs (8 atoms, 192 k-points, 1,050-point k-mesh for the density of states): 28 to 30 s each on 16 vCPUs (AMD EPYC).", "Of these, the runs added for the analysis of the shells (methods run: r²SCAN+rVV10) used 7.5 vCPU-minutes.", "Of these, the runs added for the analysis of the Fermi level (methods run: r²SCAN+rVV10) used 8.0 vCPU-minutes.", "A calculation may also rest on runs that weren't added for it."]}}